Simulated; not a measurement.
{"material": "ZrAg on 3C-SiC(001)", "family": "contacts to silicon carbide", "design": {"semiconductor": "3C-SiC", "face": "(001)", "contact": "ZrAg"}, "name": "ZrAg on 3C-SiC(001)", "semiconductor": "3C-SiC", "semiconductor_face": "(001)", "contact": "ZrAg", "contact_structure": "relaxed from COD 1509569", "contact_space_group": "P4/nmm", "spin": "none, so any magnetic order is left out", "terminating_element": null, "segregated_element": null, "method": "Periodic cells of alternating semiconductor and contact, each with two interfaces and its own orientation of the contact, which takes the strain. The learned potential PET-MAD chose each cell's endings and arrangement. Our DFT code then relaxed all but the semiconductor's middle in r²SCAN (PAW, 480 eV). A barrier joins r²SCAN's Fermi level to the bulk's HSE06 band edges through the electrostatic potential in that middle, with spin–orbit coupling in the valence edge. It and the interface energy are means of the cell's two interfaces. The interface energy is against the bulk semiconductor and the strained contact, whose strain energy is the learned potential's, at the chemical potentials given, which are in the middle of any range that is left free, and against the pure element for any added atoms. That with no reservoir has each cell at the potentials that favour it least, of those that the two crystals allow. A relaxation has settled once its forces are under 0.12 eV/Å and the next step promises under 0.03 eV, or once they are under 0.35 eV/Å and two steps have gained under 0.03 eV.", "check_against_measurements": {"summary": "This method failed its comparison with measurements on such contacts. Against 8 published barriers of cleanly laid or reacted contacts on bare 6H-SiC, it was 0.39 eV off (root mean square), and 0.18 eV too high on average. Seven more, on oxygen-covered 3C-SiC, were 0.71 eV too low. Over all 15, the difference between two contacts was 0.51 eV off, which is worse than the 0.41 eV of predicting none, and had the right sign in only 12 of 23 pairs that differ by 0.2 eV or more. Most compounds, and interface energies, are unchecked. The calculated gaps are 0.11 to 0.14 eV under the measured ones in Hara's thesis (Kyoto University). So these values are this method's, and aren't known to be a real contact's.", "properties": {}}, "notes": ["every interface is clean and at 0 K; the search lets the outer 3 to 4 Å of each crystal mix, which for a reactive metal can take up most or all of the contact, as that may be only 11 Å thick", "the search is short and can miss the lowest arrangement, and the barriers have no image lowering or band bending", "the k-mesh is shifted to leave out the zone's centre, so states at a band's very edge aren't sampled; a negative barrier means that the Fermi level lies in the band, and its size is rough", "VASP supplied the band edges' small steps from the k-mesh to the true extrema, and the spin–orbit shift"], "electron_barrier_eV": 0.48, "hole_barrier_eV": 1.74, "hse06_band_gap_eV": 2.22, "interface_energy_J_per_m2": 1.85, "interface_energy_with_no_reservoir_J_per_m2": 2.15, "values_are": "means over the cells", "cells_without_a_result": 0, "barrier_standard_error_eV": 0.19, "barrier_standard_error_is": "from the 0.27 eV by which such a contact's cells usually scatter", "chemical_potentials_against_the_elements_eV": {"Si": -0.36, "C": -0.36, "Zr": -0.13, "Ag": -0.13}, "cells": [{"contact_face": "(001)", "contact_strains_percent": [-1.0, -1.0], "area_angstrom2": 47.4, "formula": "C55Ag16Si52Zr16", "electron_barrier_eV": 0.66, "hole_barrier_eV": 1.56, "interface_energy_J_per_m2": 1.81, "k_mesh": [4, 4, 1], "largest_force_eV_per_angstrom": 0.054, "relaxation_settled": true, "thickest_mixed_layer_angstrom": 0.0, "contact_atoms": 32, "contact_atoms_over_3.6_angstrom_from_the_semiconductors": 20, "structure_from_the_learned_potential": {"lattice_angstrom": [[3.079, 6.157, 0.0], [-6.157, 3.079, 0.0], [3.253, 0.11, 36.961]], "species": ["Ag", "Ag", "Ag", "Ag", "Ag", "Ag", "Ag", "Ag", "Zr", "Zr", "Zr", "Zr", "Si", "C", "C", "C", "C", "C", "Si", "Si", "Si", "Si", "Si", "C", "C", "C", "C", "C", "Si", "Si", "Si", "Si", "Si", "C", "C", "C", "C", "C", "Si", "Si", "Si", "Si", "Si", "C", "C", "C", "C", "C", "Si", "Si", "Si", "Si", "Si", "C", "C", "C", "C", "C", "Si", "Si", "Si", "Si", "Si", "C", "C", "C", "C", "C", "Si", "Si", "Si", "Si", "Si", "C", "C", "C", "C", "C", "Si", "Si", "Si", "Si", "Si", "C", "C", "C", "C", "C", "Si", "Si", "Si", "Si", "Si", "C", "C", "C", "C", "C", "Si", "Si", "Si", "Si", "Si", "C", "C", "C", "C", "C", "Si", "Si", "Si", "Si", "Si", "C", "C", "C", "C", "C", "Si", "Zr", "Zr", "Zr", "Zr", "Ag", "Ag", "Ag", "Ag", "Ag", "Ag", "Ag", "Ag", "Zr", "Zr", "Zr", "Zr", "Zr", "Zr", "Zr", "Zr"], "cartesian_positions_angstrom": [[-0.186, 6.671, -16.455], [-2.967, 8.424, -16.383], [-1.446, 3.843, -16.322], [-4.745, 5.138, -16.257], [-1.125, 1.382, -15.075], [0.994, 4.49, -14.922], [-3.677, 2.9, -14.869], [-2.438, 6.082, -14.859], [-0.183, 6.321, -13.043], [-3.065, 9.146, -12.982], [-1.102, 3.14, -12.837], [-4.204, 6.042, -12.622], [-3.614, 3.082, -12.388], [0.008, 4.642, -11.553], [0.054, 1.613, -11.528], [-3.121, 7.616, -11.465], [-3.033, 1.578, -11.421], [-3.055, 4.578, -11.415], [-1.579, 7.685, -10.396], [1.5, 4.651, -10.385], [-1.483, 1.563, -10.368], [-1.511, 4.626, -10.366], [-4.654, 4.601, -10.31], [1.546, 6.178, -9.273], [-1.533, 6.162, -9.271], [-4.635, 3.053, -9.257], [-1.519, 3.09, -9.243], [1.524, 3.095, -9.247], [-3.074, 3.078, -8.178], [0.001, 6.17, -8.176], [-3.084, 6.162, -8.177], [3.072, 6.154, -8.162], [-0.0, 3.086, -8.152], [-3.081, 4.62, -7.089], [-3.079, 1.544, -7.083], [-3.08, 7.696, -7.08], [0.003, 4.632, -7.077], [-0.001, 1.538, -7.075], [-1.541, 4.623, -5.993], [-4.617, 4.618, -5.991], [-1.54, 7.698, -5.991], [-1.54, 1.541, -5.988], [1.539, 4.621, -5.987], [-4.617, 3.079, -4.9], [1.539, 3.079, -4.9], [1.539, 6.159, -4.898], [-1.54, 3.082, -4.902], [-1.54, 6.16, -4.9], [0.0, 6.157, -3.81], [-3.079, 3.079, -3.81], [-3.079, 6.157, -3.81], [0.0, 0.0, -3.81], [0.0, 3.079, -3.81], [-3.079, 1.539, -2.721], [-3.079, 4.618, -2.721], [-3.079, 7.696, -2.721], [0.0, 1.539, -2.721], [0.0, 4.618, -2.721], [1.539, 4.618, -1.633], [-1.539, 1.539, -1.633], [-1.539, 4.618, -1.633], [-1.539, 7.696, -1.633], [-4.618, 4.618, -1.633], [1.539, 6.157, -0.544], [-1.539, 3.079, -0.544], [-1.539, 6.157, -0.544], [-4.618, 3.079, -0.544], [1.539, 3.079, -0.544], [-3.079, 6.157, 0.544], [0.0, 0.0, 0.544], [0.0, 3.079, 0.544], [0.0, 6.157, 0.544], [-3.079, 3.079, 0.544], [-3.079, 7.696, 1.633], [0.0, 1.539, 1.633], [0.0, 4.618, 1.633], [-3.079, 1.539, 1.633], [-3.079, 4.618, 1.633], [-1.539, 4.618, 2.721], [-1.539, 7.696, 2.721], [-4.618, 4.618, 2.721], [1.539, 4.618, 2.721], [-1.539, 1.539, 2.721], [-1.539, 6.157, 3.81], [-4.618, 3.079, 3.81], [1.539, 3.079, 3.81], [1.539, 6.157, 3.81], [-1.539, 3.079, 3.81], [0.002, 3.078, 4.901], [-0.002, 6.154, 4.903], [-3.079, 3.076, 4.898], [-3.078, 6.156, 4.901], [0.001, -0.002, 4.899], [0.005, 1.538, 5.985], [-0.011, 7.697, 5.988], [-3.074, 4.615, 5.989], [-3.08, 7.695, 5.993], [0.002, 4.615, 5.998], [-1.543, 1.536, 7.062], [-4.61, 4.608, 7.073], [-1.539, 4.61, 7.087], [-1.548, 7.694, 7.087], [1.543, 4.62, 7.089], [1.534, 6.174, 8.155], [-1.551, 3.06, 8.158], [-4.588, 6.137, 8.167], [-1.538, 6.16, 8.182], [-4.632, 3.083, 8.184], [0.022, 3.038, 9.22], [-0.002, 6.181, 9.275], [-0.017, 0.053, 9.279], [-3.104, 3.034, 9.295], [-3.06, 6.112, 9.305], [-3.108, 7.736, 10.325], [0.044, 4.636, 10.319], [-2.994, 4.571, 10.374], [-0.069, 1.592, 10.437], [-0.017, 7.7, 10.458], [1.543, 4.097, 11.293], [-1.417, 3.505, 11.536], [1.486, 6.614, 11.761], [-4.522, 4.642, 11.89], [-1.694, 7.52, 11.949], [-1.438, 5.265, 13.772], [1.729, 4.028, 13.776], [-2.947, 2.532, 13.838], [-5.974, 3.483, 13.982], [-0.503, 2.938, 15.152], [0.8, 6.253, 15.236], [-3.792, 4.74, 15.287], [-2.046, 7.503, 15.372], [0.133, 0.725, 16.979], [-2.906, 2.323, 16.965], [1.681, 3.879, 16.941], [-1.382, 5.274, 16.96], [-3.714, 4.611, 18.894], [-0.557, 3.054, 18.941], [-2.118, 7.648, 18.899], [0.843, 6.125, 18.898]]}, "structure_relaxed_in_r2scan": {"lattice_angstrom": [[3.079, 6.157, 0.0], [-6.157, 3.079, 0.0], [3.314, 0.167, 36.924]], "species": ["Ag", "Ag", "Ag", "Ag", "Ag", "Ag", "Ag", "Ag", "Zr", "Zr", "Zr", "Zr", "Si", "C", "C", "C", "C", "C", "Si", "Si", "Si", "Si", "Si", "C", "C", "C", "C", "C", "Si", "Si", "Si", "Si", "Si", "C", "C", "C", "C", "C", "Si", "Si", "Si", "Si", "Si", "C", "C", "C", "C", "C", "Si", "Si", "Si", "Si", "Si", "C", "C", "C", "C", "C", "Si", "Si", "Si", "Si", "Si", "C", "C", "C", "C", "C", "Si", "Si", "Si", "Si", "Si", "C", "C", "C", "C", "C", "Si", "Si", "Si", "Si", "Si", "C", "C", "C", "C", "C", "Si", "Si", "Si", "Si", "Si", "C", "C", "C", "C", "C", "Si", "Si", "Si", "Si", "Si", "C", "C", "C", "C", "C", "Si", "Si", "Si", "Si", "Si", "C", "C", "C", "C", "C", "Si", "Zr", "Zr", "Zr", "Zr", "Ag", "Ag", "Ag", "Ag", "Ag", "Ag", "Ag", "Ag", "Zr", "Zr", "Zr", "Zr", "Zr", "Zr", "Zr", "Zr"], "cartesian_positions_angstrom": [[-0.159, 6.576, -16.465], [-3.008, 8.355, -16.358], [-1.47, 3.804, -16.317], [-4.735, 5.056, -16.229], [-1.121, 1.34, -15.073], [0.973, 4.378, -14.908], [-3.681, 2.791, -14.886], [-2.418, 6.058, -14.81], [-0.077, 6.318, -13.09], [-3.06, 9.1, -12.98], [-1.086, 3.165, -12.875], [-4.222, 6.049, -12.513], [-3.589, 3.093, -12.416], [0.028, 4.625, -11.536], [0.069, 1.622, -11.539], [-3.138, 7.631, -11.429], [-3.052, 1.569, -11.424], [-3.042, 4.573, -11.399], [-1.568, 7.68, -10.391], [1.499, 4.661, -10.35], [-1.482, 1.565, -10.383], [-1.492, 4.631, -10.365], [-4.643, 4.593, -10.289], [1.545, 6.187, -9.268], [-1.534, 6.162, -9.271], [-4.635, 3.051, -9.248], [-1.517, 3.088, -9.253], [1.525, 3.091, -9.236], [-3.071, 3.078, -8.178], [0.001, 6.176, -8.176], [-3.079, 6.16, -8.173], [3.073, 6.155, -8.159], [-0.002, 3.084, -8.15], [-3.078, 4.619, -7.085], [-3.078, 1.545, -7.079], [-3.079, 7.696, -7.076], [0.002, 4.633, -7.08], [-0.002, 1.538, -7.07], [-1.539, 4.623, -5.992], [-4.616, 4.618, -5.99], [-1.538, 7.7, -5.988], [-1.541, 1.539, -5.986], [1.539, 4.62, -5.988], [-4.617, 3.08, -4.898], [1.539, 3.079, -4.9], [1.539, 6.157, -4.897], [-1.539, 3.081, -4.901], [-1.54, 6.159, -4.9], [0.0, 6.157, -3.81], [-3.079, 3.079, -3.81], [-3.079, 6.157, -3.81], [0.0, 0.0, -3.81], [0.0, 3.079, -3.81], [-3.079, 1.539, -2.721], [-3.079, 4.618, -2.721], [-3.079, 7.696, -2.721], [0.0, 1.539, -2.721], [0.0, 4.618, -2.721], [1.539, 4.618, -1.633], [-1.539, 1.539, -1.633], [-1.539, 4.618, -1.633], [-1.539, 7.696, -1.633], [-4.618, 4.618, -1.633], [1.539, 6.157, -0.544], [-1.539, 3.079, -0.544], [-1.539, 6.157, -0.544], [-4.618, 3.079, -0.544], [1.539, 3.079, -0.544], [-3.079, 6.157, 0.544], [0.0, 0.0, 0.544], [0.0, 3.079, 0.544], [0.0, 6.157, 0.544], [-3.079, 3.079, 0.544], [-3.079, 7.696, 1.633], [0.0, 1.539, 1.633], [0.0, 4.618, 1.633], [-3.079, 1.539, 1.633], [-3.079, 4.618, 1.633], [-1.539, 4.618, 2.721], [-1.539, 7.696, 2.721], [-4.618, 4.618, 2.721], [1.539, 4.618, 2.721], [-1.539, 1.539, 2.721], [-1.539, 6.157, 3.81], [-4.618, 3.079, 3.81], [1.539, 3.079, 3.81], [1.539, 6.157, 3.81], [-1.539, 3.079, 3.81], [0.001, 3.08, 4.9], [-0.003, 6.157, 4.903], [-3.08, 3.078, 4.899], [-3.08, 6.157, 4.9], [0.0, -0.001, 4.897], [0.002, 1.538, 5.981], [-0.014, 7.699, 5.99], [-3.077, 4.617, 5.988], [-3.084, 7.697, 5.99], [0.0, 4.618, 5.997], [-1.544, 1.538, 7.061], [-4.616, 4.612, 7.07], [-1.541, 4.617, 7.085], [-1.557, 7.697, 7.087], [1.542, 4.626, 7.089], [1.53, 6.181, 8.163], [-1.552, 3.064, 8.148], [-4.592, 6.14, 8.16], [-1.543, 6.162, 8.182], [-4.647, 3.085, 8.18], [0.024, 3.054, 9.202], [-0.012, 6.204, 9.277], [-0.026, 0.06, 9.294], [-3.121, 3.04, 9.264], [-3.062, 6.127, 9.3], [-3.11, 7.724, 10.327], [0.042, 4.654, 10.313], [-3.012, 4.561, 10.345], [-0.082, 1.609, 10.454], [-0.01, 7.722, 10.448], [1.527, 4.11, 11.322], [-1.43, 3.466, 11.435], [1.452, 6.614, 11.797], [-4.482, 4.639, 11.897], [-1.705, 7.606, 11.989], [-1.407, 5.274, 13.722], [1.798, 4.038, 13.789], [-2.881, 2.52, 13.816], [-5.947, 3.476, 13.983], [-0.447, 2.932, 15.112], [0.83, 6.237, 15.236], [-3.758, 4.722, 15.25], [-2.0, 7.523, 15.39], [0.161, 0.716, 16.956], [-2.851, 2.334, 16.942], [1.711, 3.847, 16.916], [-1.34, 5.24, 16.901], [-3.673, 4.606, 18.892], [-0.531, 3.044, 18.949], [-2.058, 7.618, 18.857], [0.882, 6.111, 18.876]]}}, {"contact_face": "(100)", "contact_strains_percent": [4.1, -1.0], "area_angstrom2": 47.4, "formula": "C45Ag18Si51Zr20", "electron_barrier_eV": 0.29, "hole_barrier_eV": 1.93, "interface_energy_J_per_m2": 1.9, "k_mesh": [4, 4, 1], "largest_force_eV_per_angstrom": 0.133, "relaxation_settled": true, "thickest_mixed_layer_angstrom": 0.9, "contact_atoms": 38, "contact_atoms_over_3.6_angstrom_from_the_semiconductors": 27, "structure_from_the_learned_potential": {"lattice_angstrom": [[3.079, 6.157, 0.0], [-6.157, 3.079, 0.0], [-1.427, 2.727, 38.334]], "species": ["Zr", "Ag", "Zr", "Ag", "Ag", "Ag", "Zr", "Zr", "Si", "Zr", "Si", "Si", "Si", "Si", "Si", "C", "C", "C", "C", "C", "Si", "Si", "Si", "Si", "Si", "C", "C", "C", "C", "C", "Si", "Si", "Si", "Si", "Si", "C", "C", "C", "C", "C", "Si", "Si", "Si", "Si", "Si", "C", "C", "C", "C", "C", "Si", "Si", "Si", "Si", "Si", "C", "C", "C", "C", "C", "Si", "Si", "Si", "Si", "Si", "C", "C", "C", "C", "C", "Si", "Si", "Si", "Si", "Si", "C", "C", "C", "C", "C", "Si", "Si", "Si", "Si", "Si", "C", "C", "C", "C", "C", "Si", "Si", "Si", "Si", "Si", "C", "C", "C", "C", "C", "Si", "Si", "Si", "Si", "Si", "Zr", "Zr", "Zr", "Ag", "Ag", "Ag", "Ag", "Zr", "Zr", "Zr", "Zr", "Ag", "Ag", "Zr", "Zr", "Ag", "Ag", "Zr", "Zr", "Ag", "Ag", "Zr", "Zr", "Ag", "Ag", "Zr", "Zr", "Ag", "Ag"], "cartesian_positions_angstrom": [[-2.578, 1.974, -14.751], [-4.104, 6.589, -14.736], [-5.741, 3.447, -14.643], [-1.194, 5.063, -14.69], [0.935, 5.811, -13.208], [-1.508, 7.288, -12.897], [-3.283, 4.343, -12.781], [-0.272, 2.903, -12.65], [-3.87, 6.908, -12.232], [-6.104, 3.116, -11.355], [-1.531, 4.561, -10.399], [-1.838, 1.689, -10.38], [-4.324, 4.737, -10.343], [-1.114, 7.67, -10.334], [1.125, 4.515, -10.314], [1.553, 6.153, -9.374], [-4.634, 3.106, -9.294], [-1.513, 6.148, -9.295], [1.532, 3.083, -9.183], [-1.561, 3.104, -9.18], [-3.083, 9.23, -8.194], [0.012, 6.152, -8.193], [-3.052, 6.187, -8.178], [-3.096, 3.107, -8.151], [-0.019, 3.056, -8.134], [-0.006, 7.695, -7.096], [-3.07, 7.711, -7.091], [0.012, 4.623, -7.081], [-0.013, 1.514, -7.081], [-3.085, 4.644, -7.076], [-1.537, 7.698, -5.99], [-1.538, 4.626, -5.99], [1.544, 4.621, -5.989], [-4.621, 4.62, -5.987], [-1.547, 1.534, -5.99], [-4.615, 3.08, -4.902], [1.537, 3.081, -4.903], [1.538, 6.158, -4.9], [-1.539, 3.079, -4.907], [-1.54, 6.161, -4.901], [0.0, 6.157, -3.81], [-3.079, 3.079, -3.81], [-3.079, 6.157, -3.81], [0.0, 0.0, -3.81], [0.0, 3.079, -3.81], [-3.079, 1.539, -2.721], [-3.079, 4.618, -2.721], [-3.079, 7.696, -2.721], [0.0, 1.539, -2.721], [0.0, 4.618, -2.721], [1.539, 4.618, -1.633], [-1.539, 1.539, -1.633], [-1.539, 4.618, -1.633], [-1.539, 7.696, -1.633], [-4.618, 4.618, -1.633], [1.539, 6.157, -0.544], [-1.539, 3.079, -0.544], [-1.539, 6.157, -0.544], [-4.618, 3.079, -0.544], [1.539, 3.079, -0.544], [-3.079, 6.157, 0.544], [0.0, 0.0, 0.544], [0.0, 3.079, 0.544], [0.0, 6.157, 0.544], [-3.079, 3.079, 0.544], [-3.079, 7.696, 1.633], [0.0, 1.539, 1.633], [0.0, 4.618, 1.633], [-3.079, 1.539, 1.633], [-3.079, 4.618, 1.633], [-1.539, 4.618, 2.721], [-1.539, 7.696, 2.721], [-4.618, 4.618, 2.721], [1.539, 4.618, 2.721], [-1.539, 1.539, 2.721], [-1.539, 6.157, 3.81], [-4.618, 3.079, 3.81], [1.539, 3.079, 3.81], [1.539, 6.157, 3.81], [-1.539, 3.079, 3.81], [-0.001, 3.076, 4.892], [-0.002, 6.156, 4.899], [-3.077, 3.083, 4.897], [-3.078, 6.156, 4.902], [0.002, -0.009, 4.893], [0.019, 1.529, 5.98], [-0.021, 4.61, 5.988], [-3.068, 1.551, 5.989], [-3.083, 7.693, 6.0], [-3.082, 4.618, 6.008], [-1.505, 1.524, 7.052], [1.508, 4.602, 7.066], [-1.528, 7.707, 7.073], [-4.621, 4.611, 7.081], [-1.551, 4.629, 7.099], [1.509, 6.146, 8.116], [-1.498, 3.065, 8.136], [-1.526, 6.181, 8.172], [1.514, 3.056, 8.191], [-4.619, 3.083, 8.218], [-2.987, 2.688, 9.176], [-3.067, 6.528, 9.209], [-3.2, 8.937, 9.243], [0.023, 6.347, 9.276], [-0.057, 3.256, 9.325], [-4.512, 4.562, 10.254], [-1.719, 5.288, 11.42], [1.35, 4.214, 11.603], [-3.136, 2.233, 11.604], [-0.554, 0.753, 11.722], [-2.356, 7.782, 13.203], [0.426, 6.307, 13.395], [-4.096, 4.626, 13.361], [-0.967, 3.073, 13.441], [1.434, 4.086, 15.073], [-1.726, 5.596, 15.081], [-0.248, 0.69, 14.995], [-3.349, 2.331, 15.071], [-4.136, 4.585, 16.776], [-1.025, 3.036, 16.759], [-2.459, 7.887, 16.813], [0.606, 6.351, 16.762], [1.378, 4.046, 18.503], [-1.684, 5.579, 18.501], [-0.27, 0.774, 18.505], [-3.315, 2.301, 18.504], [-4.11, 4.57, 20.215], [-1.055, 3.035, 20.234], [-2.466, 7.897, 20.218], [0.622, 6.356, 20.247], [1.366, 4.032, 21.88], [-1.666, 5.613, 21.913], [-0.214, 0.79, 21.983], [-3.353, 2.304, 22.0]]}, "structure_relaxed_in_r2scan": {"lattice_angstrom": [[3.079, 6.157, 0.0], [-6.157, 3.079, 0.0], [-1.489, 2.651, 38.294]], "species": ["Zr", "Ag", "Zr", "Ag", "Ag", "Ag", "Zr", "Zr", "Si", "Zr", "Si", "Si", "Si", "Si", "Si", "C", "C", "C", "C", "C", "Si", "Si", "Si", "Si", "Si", "C", "C", "C", "C", "C", "Si", "Si", "Si", "Si", "Si", "C", "C", "C", "C", "C", "Si", "Si", "Si", "Si", "Si", "C", "C", "C", "C", "C", "Si", "Si", "Si", "Si", "Si", "C", "C", "C", "C", "C", "Si", "Si", "Si", "Si", "Si", "C", "C", "C", "C", "C", "Si", "Si", "Si", "Si", "Si", "C", "C", "C", "C", "C", "Si", "Si", "Si", "Si", "Si", "C", "C", "C", "C", "C", "Si", "Si", "Si", "Si", "Si", "C", "C", "C", "C", "C", "Si", "Si", "Si", "Si", "Si", "Zr", "Zr", "Zr", "Ag", "Ag", "Ag", "Ag", "Zr", "Zr", "Zr", "Zr", "Ag", "Ag", "Zr", "Zr", "Ag", "Ag", "Zr", "Zr", "Ag", "Ag", "Zr", "Zr", "Ag", "Ag", "Zr", "Zr", "Ag", "Ag"], "cartesian_positions_angstrom": [[-2.555, 1.994, -14.765], [-4.092, 6.627, -14.701], [-5.731, 3.515, -14.639], [-1.173, 5.102, -14.656], [1.008, 5.864, -13.207], [-1.443, 7.408, -12.909], [-3.317, 4.318, -12.764], [-0.262, 2.966, -12.628], [-3.79, 6.894, -12.203], [-6.095, 3.138, -11.321], [-1.528, 4.55, -10.399], [-1.831, 1.701, -10.361], [-4.306, 4.734, -10.345], [-1.103, 7.673, -10.323], [1.128, 4.489, -10.334], [1.548, 6.136, -9.373], [-4.627, 3.102, -9.282], [-1.514, 6.145, -9.288], [1.529, 3.074, -9.178], [-1.557, 3.108, -9.157], [-3.08, 9.222, -8.193], [0.007, 6.142, -8.19], [-3.054, 6.184, -8.175], [-3.093, 3.104, -8.142], [-0.016, 3.048, -8.129], [-0.004, 7.688, -7.09], [-3.072, 7.707, -7.081], [0.013, 4.617, -7.074], [-0.016, 1.507, -7.074], [-3.086, 4.642, -7.068], [-1.537, 7.696, -5.99], [-1.537, 4.623, -5.99], [1.543, 4.617, -5.988], [-4.622, 4.617, -5.987], [-1.548, 1.53, -5.988], [-4.614, 3.077, -4.898], [1.536, 3.078, -4.898], [1.538, 6.154, -4.894], [-1.539, 3.077, -4.903], [-1.541, 6.16, -4.898], [0.0, 6.157, -3.81], [-3.079, 3.079, -3.81], [-3.079, 6.157, -3.81], [0.0, 0.0, -3.81], [0.0, 3.079, -3.81], [-3.079, 1.539, -2.721], [-3.079, 4.618, -2.721], [-3.079, 7.696, -2.721], [0.0, 1.539, -2.721], [0.0, 4.618, -2.721], [1.539, 4.618, -1.633], [-1.539, 1.539, -1.633], [-1.539, 4.618, -1.633], [-1.539, 7.696, -1.633], [-4.618, 4.618, -1.633], [1.539, 6.157, -0.544], [-1.539, 3.079, -0.544], [-1.539, 6.157, -0.544], [-4.618, 3.079, -0.544], [1.539, 3.079, -0.544], [-3.079, 6.157, 0.544], [0.0, 0.0, 0.544], [0.0, 3.079, 0.544], [0.0, 6.157, 0.544], [-3.079, 3.079, 0.544], [-3.079, 7.696, 1.633], [0.0, 1.539, 1.633], [0.0, 4.618, 1.633], [-3.079, 1.539, 1.633], [-3.079, 4.618, 1.633], [-1.539, 4.618, 2.721], [-1.539, 7.696, 2.721], [-4.618, 4.618, 2.721], [1.539, 4.618, 2.721], [-1.539, 1.539, 2.721], [-1.539, 6.157, 3.81], [-4.618, 3.079, 3.81], [1.539, 3.079, 3.81], [1.539, 6.157, 3.81], [-1.539, 3.079, 3.81], [-0.0, 3.079, 4.895], [0.0, 6.162, 4.903], [-3.074, 3.084, 4.896], [-3.078, 6.16, 4.906], [0.002, -0.005, 4.894], [0.021, 1.53, 5.973], [-0.016, 4.613, 5.985], [-3.06, 1.559, 5.988], [-3.079, 7.702, 5.999], [-3.081, 4.616, 5.999], [-1.496, 1.537, 7.062], [1.512, 4.612, 7.072], [-1.518, 7.719, 7.075], [-4.619, 4.614, 7.079], [-1.551, 4.633, 7.096], [1.518, 6.158, 8.121], [-1.491, 3.074, 8.155], [-1.513, 6.194, 8.141], [1.522, 3.059, 8.173], [-4.611, 3.086, 8.234], [-2.971, 2.744, 9.237], [-3.04, 6.504, 9.212], [-3.195, 8.93, 9.261], [0.015, 6.309, 9.294], [-0.036, 3.338, 9.318], [-4.528, 4.61, 10.249], [-1.784, 5.333, 11.508], [1.259, 4.215, 11.542], [-3.257, 2.206, 11.66], [-0.516, 0.674, 11.752], [-2.456, 7.724, 13.266], [0.404, 6.266, 13.417], [-4.151, 4.632, 13.379], [-0.996, 3.07, 13.383], [1.361, 4.045, 15.086], [-1.761, 5.569, 15.098], [-0.292, 0.695, 15.026], [-3.377, 2.322, 15.037], [-4.168, 4.564, 16.768], [-1.075, 3.021, 16.742], [-2.505, 7.843, 16.802], [0.549, 6.315, 16.768], [1.33, 4.007, 18.481], [-1.748, 5.54, 18.5], [-0.295, 0.774, 18.476], [-3.357, 2.309, 18.496], [-4.161, 4.568, 20.207], [-1.094, 3.021, 20.216], [-2.522, 7.855, 20.193], [0.565, 6.312, 20.182], [1.325, 4.018, 21.855], [-1.711, 5.585, 21.89], [-0.274, 0.77, 21.953], [-3.381, 2.267, 21.941]]}}], "notes_on_the_results": {"notes": ["the search could add or remove atoms at the chemical potentials given, as if from a reservoir, and the interface energy includes what that gained; had the two crystals been their only source, with pure elements left over, the same cells would give 2.15 J/m², or less if those elements reacted in turn"]}, "run_times": ["structure search with the learned potential PET-MAD, 2 runs (134 to 139 atoms): 727 to 733 s each on 16 vCPUs (AMD EPYC).", "r²SCAN relaxation in our DFT code, 2 runs (134 to 139 atoms): 219 to 251 s each on 16 vCPUs (Intel Xeon).", "r²SCAN single point in our DFT code (139 atoms): 487 s on 16 vCPUs (Intel Xeon).", "r²SCAN single point in our DFT code (134 atoms): 128 s on 16 vCPUs (Intel Xeon)."]}